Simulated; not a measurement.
{"formula": "BaAg2SiTe2Se2", "space_group": "C2", "property": "piezoelectric response", "method": {"name": "r²SCAN+rVV10, from the Berry phases and stresses of strained cells, the Born charges and the vibrations at Γ, at 0 K, with the response to a field in r²SCAN", "program": "dft", "known_error": "In our tests of r²SCAN on three crystals like wurtzite, d₃₃ was 2 to 20% from the measured one, and a soft crystal's coefficients, or those whose electrons' and atoms' parts largely cancel, can be much further off."}, "notes": ["The coefficients are the independent ones of one domain, in Voigt's notation, with x along a and y in the plane of a and b. e is for a held strain, and d for a free crystal. Both change sign in the inverted crystal.", "The values leave out spin–orbit coupling.", "The remaining notes are on the crystal's structure and ground state.", "r²SCAN+rVV10 puts Cu's and Ag's filled d levels too high, so such a compound's gap is typically 0.6 to 1.1 eV too narrow, and can close."], "caution": "Some of these results are doubtful; see the notes after them.", "values": {"largest_longitudinal_e_C_per_m2": 0.51, "largest_longitudinal_d_pC_per_N": null, "largest_shear_d_pC_per_N": null, "size_of_hydrostatic_d_pC_per_N": 9.8, "largest_longitudinal_g_mV_m_per_N": 146, "largest_thickness_coupling_k2_percent": 4.6, "largest_shear_thickness_coupling_k2_percent": null, "largest_clamped_film_e31f_C_per_m2": 0.54, "largest_harvesting_figure_GPa": 2.0, "e_C_per_m2": {"e14": 0.02, "e16": -0.31, "e21": -0.53, "e22": -0.2, "e23": -0.27, "e25": 0.07, "e34": -0.04, "e36": -0.3}, "d_pC_per_N": null, "elastic_constants_GPa": {"C11": 63.6, "C12": 20.1, "C13": 24.7, "C22": 44.2, "C23": 25.7, "C33": 72.5, "C44": 19.3, "C55": 12.3, "C66": 7.8, "C15": -11.8, "C25": -3.8, "C35": -7.1, "C46": -1.4}}, "structure": {"cell": {"a": 10.027, "b": 8.425, "c": 7.299, "beta": 132.49}, "sites": [["Ag", "2a", 0, 0, 0], ["Ag", "2a", 0, 0.3561, 0], ["Ba", "2b", 0, 0.6536, 0.5], ["Si", "2b", 0, 0.1374, 0.5], ["Te", "4c", 0.2028, 0.3061, 0.8869], ["Se", "4c", 0.1829, -0.0114, 0.4885]], "relaxed_in": "r²SCAN+rVV10", "starting_structure": "a calculated one from the Open Quantum Materials Database"}, "ground_state": {"method": "r²SCAN+rVV10", "program": "dft", "energy_above_hull_meV_per_atom": 39, "magnetic_order": "none"}, "notes_on_the_results": {"notes": ["Strain coefficients, for a free crystal, as calculated but too unsure to count: d₁₄ = −2.2, d₁₆ = −40.1, d₂₁ = −8.4, d₂₂ = −0.4, d₂₃ = −1.0, d₂₅ = −3.0, d₃₄ = −5.2 and d₃₆ = −39.5 pC/N.", "The longitudinal e is largest in size along (x, y, z) = (0.75, 0.63, 0.19), at −0.51 C/m². Of that, +0.26 comes from the electrons with the atoms held, and −0.77 from the atoms' shifts.", "A plate's most nearly longitudinal thickness vibration has a coupling k² of up to 4.6%, with the plate's normal along (x, y, z) = (0.68, 0.71, 0.17). Along it, the static permittivity with the cell held is 14.8, and the stiffness against stretching is 41 GPa. A shear thickness vibration's k² is too unsure to count as a result, since a small error in the forces would change it by more than a quarter.", "In a film that its substrate holds in the plane, the transverse coefficient e₃₁,f, which is the charge on its faces for a stretch in the plane, is up to 0.54 C/m² in size, with the film's normal along (x, y, z) = (0.73, 0.36, 0.58). With that normal, e₃₁,f is +0.54 C/m² for a stretch along (x, y, z) = (−0.58, 0.77, 0.26), against −0.14 for one across that. Of the +0.54, −0.27 comes from the electrons with the atoms held, and +0.81 from the atoms' shifts, to which the vibration at 61 cm⁻¹ (60% Ag, 15% Se, 13% Te and 10% Ba, by kinetic energy) gives +0.47. The harvesting figure e₃₁,f²/ε is up to 2.0 GPa, with the normal along b, where e₃₁,f is 0.45 C/m² in size and the film's relative permittivity is 11.7.", "The strain coefficients d are too unsure to count one by one, since together they would change by more than a quarter with C₁₁, C₂₂, … C₆₆ each 1 GPa stiffer and the vibrations stiffer by their likely error. Most of that change comes from the vibrations, the lowest of which is at 18 cm⁻¹. So stiffened, the largest longitudinal d would be 15.6 pC/N and the largest shear coefficient would be 33.1 pC/N. A plate's largest voltage coefficient g is less sensitive, and is 146 mV m/N in size, with the field along (x, y, z) = (0.77, 0.63, 0.11). The hydrostatic coefficient, which is the polarisation that an equal pressure on all sides gives, is less sensitive, and is 9.8 pC/N in size. For a field along the polar axis, in whichever sense gives the larger result, the least of the three principal strain coefficients is 0.4 pC/N. That is no further from zero than its error of 0.8 pC/N, so its sign isn't settled.", "Those oversensitive figures came out as follows: the shear k² 9.5%, the largest longitudinal d 22.5 pC/N and the largest shear coefficient 49.9 pC/N.", "The lowest vibration at Γ, at 18 cm⁻¹, is too near zero to tell whether the crystal would distort."]}, "run_times": {"this_property": ["r²SCAN+rVV10 finite-difference Γ-point phonons with their ground state, 2 runs (8 atoms): 2.5 min (180 k-points) and 15 min (648 k-points) on 16 vCPUs.", "r²SCAN DFPT permittivity and Born charges with their ground state (8 atoms, 180 k-points, further k-points of its own for the field's response): 3.7 min on 16 vCPUs (Intel Xeon).", "r²SCAN+rVV10 single point with Berry-phase polarisation, 9 runs (8 atoms, 7×7×7 k-mesh): 10 to 57 s each on 16 vCPUs, summing to 4.5 min.", "Together these used 6.9 vCPU-hours."]}}